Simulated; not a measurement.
{"formula": "PtZn", "space_group": "P4/mmm", "property": "surface energy and work function", "of": {"face": "(1 0 1)", "termination": "PtZn, with PtZn at 2.20 Å beneath it as cut"}, "method": {"name": "r²SCAN on a slab", "program": "dft", "known_error": "In our r²SCAN tests, work functions were 0.2 eV too low on average and up to 0.7 (37 faces of 16 crystals), and five elements' mean surface energies within 21% of measurement; compounds' are untested."}, "notes": ["The surface stress is rough: in our test on one face of a metal, it went from 0.8 to 1.9 N/m with the mesh and the thickness.", "The cut breaks 31.2 Pt–Zn (2.66 Å), 7.8 Pt–Pt (2.85 Å) and 7.8 Zn–Zn (2.85 Å) bonds per nm², for the two new faces together.", "The slab is bare and stoichiometric. A learned potential (PET-OMat) chose its cut and starting positions, from which r²SCAN relaxed it. A reconstruction may have been missed, and no other thickness was tried.", "The values leave out spin–orbit coupling."], "caution": "The crystal's structure or ground state is in some doubt; see the notes after the results.", "structure": {"cell": {"a": 2.855, "c": 3.471}, "sites": [["Pt", "1a", 0, 0, 0], ["Zn", "1d", 0.5, 0.5, 0.5]], "relaxed_in": "r²SCAN", "starting_structure": "a measured one from the Crystallography Open Database", "slab": {"atoms": 14, "thickness_A": 15.4, "surface_cell": {"a": 2.85, "b": 4.49, "gamma": 90.0}}}, "values": {"surface_energy_J_per_m2": 1.47, "work_function_eV": 5.02, "tensile_surface_stress_averaged_over_directions_N_per_m": 3.2, "outer_atoms_move_out_from_slab_middle_A": {"Zn": 0.08, "Pt": -0.1}}, "ground_state": {"method": "r²SCAN", "program": "dft", "energy_above_hull_meV_per_atom": 0, "magnetic_order": "none"}, "notes_on_the_results": {"notes": ["The remaining notes are on the crystal's structure and ground state.", "Learned potentials relaxed some other structures of this formula and put them higher, and DFT didn't calculate them, so one may still be lower."]}, "run_times": {"this_property": ["The learned potential PET-OMat, first guess at the structure, which DFT may not use (2 atoms): 12 s on 4 vCPUs (AMD EPYC).", "The learned potential PET-OMat, screening and relaxations of candidate slabs, 3 runs (at most 112 atoms): from 20 s (1 face) to 60 s (12 faces) on 16 vCPUs (AMD EPYC), summing to 1.7 min.", "r²SCAN relaxation in a fixed cell, 3 runs (cell with vacuum, 4 steps): from 16 s (14 atoms, 117 k-points) to 19 s (20 atoms, 78 k-points) on 16 vCPUs (AMD EPYC), summing to 53 s.", "r²SCAN single point, 3 runs (cell with vacuum): from 18 s (14 atoms, 247 k-points) to 32 s (20 atoms, 190 k-points) on 16 vCPUs (AMD EPYC), summing to 80 s.", "r²SCAN single point, 3 runs: from 21 s (4 atoms, 3,496 k-points) to 27 s (2 atoms, 7,410 k-points) on 4 vCPUs (AMD EPYC), summing to 72 s.", "Together these used 68 vCPU-minutes.", "These runs were for 3 cuts of its faces together."]}}